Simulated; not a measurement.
{"property": "how strain changes a hop's barrier", "host": "crystalline InGaZnO4 with Ga and Zn ordered", "formula": "InGaZnO4", "defect": "an interstitial Na", "symbol": "Na_i", "method": "Plane-wave PAW DFT, in a supercell of 168 sites with one k-point away from Γ, Gaussian smearing of 0.01 eV and no symmetry, at 0 K and without vibrations, dispersion or spin–orbit coupling. The starts are the lowest form and the highest saddle of the lowest path for long-range travel that a search with elastic bands had found in r²SCAN, without strain and with an older build. r²SCAN relaxed the atoms to 0.005 eV/Å without strain, and to 0.01 at each strain of the series. The saddle, to twice those forces, came from a minimum-mode search that tested its curvature and order once but not its ends, and was mostly followed by relaxations across that mode and our own Newton steps along it. HSE06 and PBEsol each moved the atoms again, without strain. Each method has its own lattice and elastic constants, and its cutoff's middle is 570 eV in r²SCAN, 510 eV in HSE06 and 510 eV in PBEsol. Each relaxed cell was searched for lower electronic states. A strained one starts from the unstrained structure and magnetic order, so another form may come lower under strain. Dipoles come from the stress less the perfect supercell's, averaged over the defect's own symmetry. Charged formation energies have Kumagai and Oba's correction, with r²SCAN's static permittivity and its slope in the strain. Their dipoles take the band edge's own slope, in place of the program's estimated offset. A barrier is a plain difference of energies.", "known_error": "This kind missed its check against measurements. The main methods missed five measured migration volumes, all small, by 93% of their mean size on average. Only one was in a host with a gap, germanium, where r²SCAN has the right sign but over twice the size. No saddle's anisotropy was checked. A migration volume can depend on the supercell's size, mostly in oxides and Ge. In r²SCAN a larger supercell changed 13 of 77 migration volumes by over 10% and 0.5 Å³, with a median of 19% among those. Ten of them were among the 32 in oxides, and two among the five in Ge.", "definitions": "Strain and stress are positive in tension. The conventional cell's a lies along x and its b in the plane of x and y, and tensors are listed as xx, yy, zz, yz, xz and xy. The elastic dipole is minus the formation energy's slope in the strain, with the atoms' chemical potentials fixed. The relaxation volume is that energy's slope in the pressure, where 1 Å³ is 6.24 meV/GPa. It's the crystal's change of volume at a fixed number of sites. An atom's listed neighbours are only its nearest, and may leave out bonds that are over about a tenth longer. A charged defect's values depend on where its electrons go, and have the Fermi level tied to the valence band's top unless they name the conduction band. Where a strain splits either edge, dipoles and slopes take its mean. The barrier is the saddle's energy over the lowest form's, which needn't lie beside it, and leaves out the defect's formation. The migration dipole is the saddle's less the mean over the lowest form's orientations, and a positive migration volume means that pressure raises the barrier. Under biaxial strain the crystal is a film on the named plane with a free face, and under uniaxial stress a bar along the named direction with free sides, both by linear elasticity.", "notes": ["Another saddle on the path lay within 0.15 eV of this one, and could become the highest under strain.", "Another form lay within 0.15 eV of the lowest, and could fall below it under strain.", "This charge needn't be the stable one at a given Fermi level.", "Without strain, one such path runs only along one line, or any equivalent one, and the search found none as low that spreads further."], "host_crystal": {"space_group": "P2/m", "a_b_c_Å": {"r²SCAN": [5.758, 3.296, 8.828], "HSE06": [5.751, 3.292, 8.862], "PBEsol": [5.761, 3.3, 8.824]}, "β_in_r²SCAN_degrees": 103.1, "volume_per_atom_Å3": {"r²SCAN": 11.65, "HSE06": 11.67, "PBEsol": 11.67}, "bulk_modulus_GPa": {"r²SCAN": 176, "HSE06": 171, "PBEsol": 168}, "elastic_constants_in_r²SCAN_GPa": {"C11": 273, "C12": 148, "C13": 137, "C15": 7, "C22": 276, "C23": 134, "C25": -10, "C33": 220, "C35": 2, "C44": 71, "C46": -10, "C55": 70, "C66": 61}, "band_gap_eV": {"r²SCAN": 1.79, "HSE06": 3.03, "PBEsol": 1.14}, "gap_under_pressure_meV_per_GPa": {"r²SCAN": 19.7, "HSE06": 23.1, "PBEsol": 20.7}}, "lowest_form": {"charge": 1, "net_spin_μB": 0, "structure_in_r²SCAN": {"point_group_within_0.1_Å": "m", "in_words": "One Na lies between the sites, with 3 O at 2.11 to 2.15 Å, 3 O at 2.31 to 2.33 Å, 2 Zn at 2.39 Å, 1 Ga at 2.45 Å and 3 In at 2.81 to 2.86 Å.", "nearest_atoms_Å": ["Na 0.00 0.00 0.00", "O 0.89 -1.67 0.93", "O 0.89 1.67 0.94", "O -2.00 0.00 0.81", "O -1.04 1.61 -1.30", "O 1.88 0.00 -1.37", "O -1.04 -1.61 -1.31", "Zn 1.01 -1.83 -1.17", "Zn 1.01 1.82 -1.17", "Ga -2.12 0.00 -1.23", "In 1.91 0.00 2.06", "In -1.04 -1.70 2.05", "In -1.04 1.70 2.05"]}, "Bader_charges_and_volumes_in_r²SCAN": "Na +0.83 e and 5.9 Å³; the perfect host's Ga +1.97 e and 8.1 Å³; the perfect host's In +1.96 e and 11.7 Å³; the perfect host's O -1.32 e and 13.0 Å³; the perfect host's Zn +1.34 e and 9.9 Å³", "elastic_dipole_eV": {"r²SCAN": [10.6, 9.2, 13.7, 0.0, 0.1, 0.0], "HSE06": [10.1, 8.5, 13.4, 0.0, 0.4, 0.0], "PBEsol": [10.5, 9.1, 13.1, 0.0, 0.2, 0.0]}, "relaxation_volume_Å3": {"r²SCAN": 10.7, "HSE06": 10.7, "PBEsol": 10.7}, "relaxation_volume_with_the_Fermi_level_at_the_conduction_band_Å3": {"r²SCAN": 13.8, "HSE06": 14.4, "PBEsol": 14.1}}, "saddle": {"charge": 1, "net_spin_μB": 0, "structure_in_r²SCAN": {"point_group_within_0.1_Å": "m", "in_words": "One Na lies between the sites, with 4 O at 2.04 to 2.12 Å, 1 In at 2.43 Å, 1 Ga at 2.60 Å and 2 Zn at 2.66 Å. One In has 4 O at 2.04 to 2.14 Å and 1 Na at 2.43 Å, and lies 0.97 Å from a site of In, which in the perfect crystal has 6 neighbours at a mean 2.19 Å. The host's other largest moves are O by 0.47 Å, O by 0.34 Å and O by 0.31 Å.", "nearest_atoms_Å": ["In 0.26 0.00 -1.19", "Na -0.26 0.00 1.19", "O -0.14 0.00 3.22", "O 2.28 0.00 -1.48", "O -2.32 0.00 1.08", "O -0.99 -1.65 -1.27", "O -0.99 1.65 -1.27", "O 1.04 -1.61 0.73", "O 1.04 1.61 0.73", "O 0.21 0.00 -3.32", "Ga -2.10 0.00 3.02", "Zn 1.00 1.69 2.80", "Zn 1.00 -1.69 2.81"]}, "Bader_charges_and_volumes_in_r²SCAN": "Na +0.82 e and 6.5 Å³; In +1.84 e and 12.3 Å³", "elastic_dipole_eV": {"r²SCAN": [18.0, 8.1, 23.3, 0.0, -2.4, 0.0], "HSE06": [17.6, 8.4, 22.8, 0.0, -1.8, 0.0], "PBEsol": [17.2, 8.1, 22.7, 0.0, -2.3, 0.0]}, "relaxation_volume_Å3": {"r²SCAN": 16.4, "HSE06": 17.0, "PBEsol": 16.3}, "relaxation_volume_with_the_Fermi_level_at_the_conduction_band_Å3": {"r²SCAN": 19.5, "HSE06": 20.7, "PBEsol": 19.7}}, "hop": {"largest_moves_between_its_ends": "Na by (0.0, 1.0, 0.0) Å", "barrier_eV": {"r²SCAN": 0.79, "HSE06": 0.7, "PBEsol": 0.74}, "migration_dipole_eV": {"r²SCAN": [7.4, -1.1, 9.6, 0.0, -2.5, 0.0], "HSE06": [7.5, -0.1, 9.4, 0.0, -2.3, 0.0], "PBEsol": [6.8, -1.0, 9.5, 0.0, -2.5, 0.0]}, "migration_volume_Å3": {"r²SCAN": 5.7, "HSE06": 6.3, "PBEsol": 5.6}, "slopes_of_the_barrier": {"meV_per_%_of_biaxial_strain": {"(0 0 1)": {"r²SCAN": 57, "HSE06": 50, "PBEsol": 61}}, "meV_per_%_of_strain_under_uniaxial_stress": {"[1 0 0]": {"r²SCAN": -41, "HSE06": -36, "PBEsol": -36}}}, "classical_rates_with_an_assumed_prefactor_of_1e13_per_s": {"at_400_°C": {"log10_of_hops_per_s": {"r²SCAN": 7.1, "HSE06": 7.8, "PBEsol": 7.4}, "factor_at_1_GPa_of_pressure": {"r²SCAN": 0.54, "HSE06": 0.51, "PBEsol": 0.55}, "range_of_the_methods_in_decades": 0.6}}}, "agreement_of_the_methods": "Each of the defect's volumes and slopes has 3 methods. Of the 7 that aren't close to zero, they agree on every sign, and their range is a median 6% of the largest size.", "series_in_r²SCAN": {"hydrostatic_pressure": {"volume_change_%": [-1.5, 0.0, 1.5], "pressure_GPa": [2.74, 0.0, -2.53], "lowest_form": {"mean_distance_from_Na_to_its_6_nearest_O_Å": [2.212, 2.224, 2.236]}, "saddle": {"mean_distance_from_Na_to_its_4_nearest_O_Å": [2.076, 2.085, 2.096]}, "barrier_eV": [0.878, 0.786, 0.692]}, "biaxial_strain_on_(0 0 1)": {"strain_%": [-2.0, -1.0, 0.0, 1.0, 2.0], "stress_GPa": [-5.51, -2.65, 0.0, 2.46, 4.73], "volume_change_per_unit_strain": 0.77, "lowest_form": {"mean_distance_from_Na_to_its_6_nearest_O_Å": [2.197, 2.211, 2.224, 2.237, 2.25]}, "saddle": {"mean_distance_from_Na_to_its_4_nearest_O_Å": [2.067, 2.076, 2.085, 2.095, 2.106]}, "barrier_eV": [0.714, 0.738, 0.786, 0.851, 0.929]}, "uniaxial_stress_along_[1 0 0]": {"strain_%": [-1.0, 0.0, 1.0], "stress_GPa": [-1.65, 0.0, 1.64], "volume_change_per_unit_strain": 0.25, "lowest_form": {"mean_distance_from_Na_to_its_6_nearest_O_Å": [2.221, 2.224, 2.228]}, "saddle": {"mean_distance_from_Na_to_its_4_nearest_O_Å": [2.078, 2.085, 2.093]}, "barrier_eV": [0.822, 0.786, 0.74]}}, "run_times": ["r²SCAN relaxation and search for lower states of the perfect supercell, in the DFT code (168 atoms): 88 s on 16 vCPUs (AMD EPYC).", "r²SCAN relaxation and search for lower states, in the DFT code (169 atoms): 72 s on 16 vCPUs (AMD EPYC).", "r²SCAN relaxations and searches for lower states under strain of the perfect supercell, in the DFT code, 3 runs (168 atoms): 141 to 273 s each on 16 vCPUs (AMD EPYC).", "r²SCAN relaxations and searches for lower states under strain, in the DFT code (169 atoms): 611 s on 16 vCPUs (AMD EPYC).", "r²SCAN saddle search and search for lower states, in the DFT code (169 atoms): 355 s on 16 vCPUs (AMD EPYC).", "r²SCAN saddle searches and searches for lower states under strain, in the DFT code (169 atoms): 566 s on 16 vCPUs (AMD EPYC).", "HSE06 relaxation and search for lower states of the perfect supercell, in the DFT code (168 atoms): 39 s on one H100.", "HSE06 relaxation and search for lower states, in the DFT code (169 atoms): 47 s on one H200.", "HSE06 saddle search and search for lower states, in the DFT code (169 atoms): 35 s on one H200.", "PBEsol relaxation and search for lower states of the perfect supercell, in the DFT code (168 atoms): 95 s on 8 vCPUs (AMD EPYC).", "PBEsol relaxation and search for lower states, in the DFT code (169 atoms): 119 s on 8 vCPUs (AMD EPYC).", "PBEsol saddle search and search for lower states, in the DFT code (169 atoms): 121 s on 8 vCPUs (AMD EPYC)."]}